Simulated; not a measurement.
{"formula": "Ca2SnO4", "space_group": "Pbam", "property": "vacancy", "of": {"defect": "O vacancy", "site": ["O", "4h", 0.1356, 0.8072, 0.5], "charge": 0}, "method": {"name": "r²SCAN supercell, relaxed in a fixed cell", "program": "dft", "known_error": "In 25 pure metals the vacancy's energy was 0.3 eV from the measured one on average and up to 1.1 eV off, and O's in twelve oxides 0.8 eV and up to 1.9; no alloy or metallic compound was checked, and of magnetic compounds only two oxides, whose O vacancies were 0.3 and 0.9 eV too high."}, "notes": ["It is in a supercell of 84 atoms that repeats every 11.3 Å.", "In the compound the chemical potential of O is at most its element's, and wherever it is lower, the vacancy costs less by as much.", "Only the neutral defect was calculated, though in a crystal with a gap a charged one may cost less.", "An element's sites are numbered in the order in which the structure lists them.", "The values leave out spin–orbit coupling.", "The remaining notes are on the crystal's structure and ground state.", "The gap in r²SCAN is typically 20 to 30% too narrow, by our tests."], "structure": {"cell": {"a": 5.745, "b": 9.714, "c": 3.266}, "sites": [["Ca", "4g", 0.0703, 0.3183, 0], ["Sn", "2b", 0, 0, 0.5], ["O", "4g", 0.2274, 0.0484, 0], ["O", "4h", 0.1356, 0.8072, 0.5]], "relaxed_in": "r²SCAN", "starting_structure": "a measured one from the Crystallography Open Database"}, "values": {"formation_energy_with_its_atom_put_in_its_element_eV": 4.94, "the_same_with_no_atom_moved_eV": 5.62, "element_as": "O₂ molecules", "change_of_net_moment_muB": 0.0}, "ground_state": {"method": "r²SCAN", "program": "dft", "energy_above_hull_meV_per_atom": 0, "magnetic_order": "none"}, "notes_on_the_results": {"notes": ["Of the sites that DFT relaxed, the cheapest is O2.", "Relaxing moves the nearest atoms: 1 Sn by 0.20 Å inwards; 4 Ca by 0.09 Å outwards on average.", "The crystal's gap in r²SCAN is 3.52 eV, and the vacancy leaves 2.0 electrons in it, about 1.6 eV above the valence band.", "A learned potential (PET-OMat) gave DFT its first guesses, and found no other low minimum by pushing the atoms around this vacancy. Also relaxed: O1, 0.23 eV higher (its largest move is Ca's 0.11 Å and its highest filled level lies about 2.0 eV above the valence band)."]}, "run_times": {"this_property": ["The learned potential PET-OMat, relaxations of a supercell with a vacancy (83 atoms, 2 defect positions): 46 s on 16 vCPUs (Intel Xeon).", "r²SCAN relaxation in a fixed cell, 3 runs (9 k-points): from 93 s (83 atoms, 5 steps) to 4.0 min (83 atoms, 6 steps) on 16 vCPUs, summing to 8.0 min.", "r²SCAN single point, 7 runs (83 atoms): from 47 s (9 k-points) to 3.2 min (9 k-points, spin-polarised) on 16 vCPUs, summing to 14 min.", "r²SCAN single point, 2 runs (14 atoms): 8 s (54 k-points) and 11 s (96 k-points) on 4 vCPUs (Intel Xeon).", "Together these used 6.1 vCPU-hours.", "Its runs, timed or not, include those on the perfect crystal, but not any shared ones behind its element's energy."]}}